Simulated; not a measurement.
{"property": "binding of a point defect to a dislocation", "host": "GaAs", "host_structure": "zinc-blende", "dislocation": "perfect screw dislocation", "burgers_vector": "1/2⟨110⟩, 4.01 Å long", "line": "⟨110⟩", "form": "glide set, reconstructed with a double period, which in r²SCAN lies 0.04 eV/Å above the lowest form found", "defect": "interstitial Ni", "series": ["Interstitials at the perfect screw dislocation (glide set) in GaAs, by defect", "Interstitial Ni at the dislocations of GaAs, by dislocation"], "definition": "The defect's energy in the perfect crystal less that at its best place found at the core, each over the same cell without it, so that a positive value means attraction. The defect is defined by the atoms added and removed, and may take any shape. The main value has the Fermi level at the middle of each method's own gap, and on each side the charge that HSE06 makes stable there, among those found. The cores' own bands keep their filling.", "cell": "A periodic cell of 576 atoms, 16.0 Å long along the line, has two straight dislocations of opposite sign. Each lies 20 Å from the nearest other, and the cell was strained to cancel its mean stress, except along the line. They were begun undissociated, and the cell is too small for widely split partials. One dislocation takes the defect.", "method": "Plane-wave PAW DFT in our DFT code, at 0 K, with no vibrations or spin–orbit coupling. Every run has a cutoff of 330 eV (the middle of its fade, and below the program's default for many elements), with our DFT code's larger frozen core for As, and Gaussian smearing of 0.01 eV. r²SCAN relaxed the structures, at its own lattice. The values in HSE06 and a dielectric-dependent r²SCAN hybrid (8.6% exact exchange, which is 1/ε∞ in r²SCAN) are single points on those. Each supercell's energy follows our DFT code's search for lower electronic states, magnetic ones included. The reference is a perfect supercell of 576 atoms with the same length along the line. Forces are under 0.02 eV/Å, at the k-point (¼, ¼, ¼). Charged cells have Kumagai and Oba's correction, with r²SCAN's static permittivity (a mean of 13.7), and the two cells are aligned by the potential at the atoms farthest from the cores. A charge counts only where our own test finds its carriers bound to the defect, and not spread through the cell or along a core. A carrier that only a hybrid's own relaxation would trap is missed.", "search": "At the core the learned potential PET-OMat made 96 relaxations, from unlike hollows and other places and from random leaps. At each charge of the main search another learned potential relaxed 76 starts. In 88 more in all, the interstitial had changed places with a near atom. DFT relaxed 22 structures: the lowest of those, and at other charges its own lowest and some with a bond opened, and some for their likeness to the crystal's best. The perfect crystal was searched likewise, with 7 in DFT.", "known_errors": "This kind of calculation missed its small check against measurements. In Si, r²SCAN binds neutral O 44% and neutral B 90% more strongly than measured, and neutral Au 53% more weakly, though measurements average over sites. A weaker check of sites, mostly against images of nitride alloys, passed with 9 of 10: in eight cases in GaN, AlN and diamond (four from one experiment) r²SCAN puts the solute on the observed side of the core, as its size alone would, and in GaN it picks the dislocation that gathers more Al, but not the one that gathers more Mg. Binding energies in other hosts, and the charge levels, are unchecked. In 15 repeats, a cell with 1.8 times the atoms changed r²SCAN's binding by 0.025 eV (3%) on average, and by up to 0.08 eV (20%) for a charged dopant in GaAs. In 5, a longer line changed it by 0.016 eV (1%) on average. In 29 random cases, two searches from different seeds, one twice as wide and neither with exchanges of atoms, gave main values within 0.05 eV in 25. For a vacancy and an interstitial in SiC they differed by 0.6 and 0.7 eV (19 and 66%). In 6 cases the energy at some charge differed by over 0.1 eV, so the other charges and the levels are less sure. On 67 bindings in 14 semiconductors, r²SCAN in VASP differed by 0.024 eV (2%) on average, and at most by 0.18 eV (43%), for Cu in InP. That leaves out five in which VASP ended in another spin state, and those in which it gave no value. In 58 tests of r²SCAN, PBEsol and RPBE on small cells, these settings gave forces within 0.5% of those at 600 eV with the default cores.", "charge": {"at_the_core": 0, "in_the_perfect_crystal": 0}, "binding_energy_eV": {"r²SCAN": 1.09, "HSE06": 1.16, "dielectric-dependent r²SCAN hybrid": 1.16}, "agreement": "All find attraction. They span 0.07 eV, or 6% of their mean size.", "by_charge": {"+2": {"r²SCAN at the core": "3 As + 1 Ga at 2.27–2.57 Å, 0.0 μB, but not stable while the clean core is neutral, so the core itself may hold these carriers", "r²SCAN in the perfect crystal": "leaves holes in a band"}, "+1": {"r²SCAN at the core": "4 Ga + 3 As at 2.40–2.64 Å, 1.0 μB, but not stable while the clean core is neutral, so the core itself may hold these carriers", "r²SCAN in the perfect crystal": "3 As + 3 Ga at 2.35–2.50 Å, 1.0 μB"}, "0": {"r²SCAN at the core": "3 As at 2.24–2.45 Å, 0.0 μB", "r²SCAN in the perfect crystal": "3 As + 3 Ga at 2.39–2.43 Å, 0.0 μB", "binding_eV": {"r²SCAN": 1.09, "HSE06": 1.16}}, "−1": {"r²SCAN at the core": "changes the other dislocation's bonds, probably by passing carriers to it", "r²SCAN in the perfect crystal": "not calculated"}, "−2": {"r²SCAN at the core": "changes the other dislocation's bonds, probably by passing carriers to it", "r²SCAN in the perfect crystal": "leaves electrons in a band"}}, "charge_levels": {"about": "Transitions between the charges that count, in eV above the perfect crystal's valence edge, so with no shallow, hydrogen-like ones. HSE06 has only the charges that r²SCAN makes stable, or nearly so, in or near its gap, at the core or in the crystal. The core's are given only within the window in which the clean core stays neutral, as judged by the clean array's bands and by opening a bond to trap two carriers. Here it's narrowed by a deeper trap, which separate runs found by relaxing a guest's charged form without the guest.", "r²SCAN": {"crystal's_gap": 0.96, "in_the_perfect_crystal": {"+1/0": 0.17}, "window": [0.14, 0.79], "at_the_core": "none found", "binding_eV_with_the_Fermi_level_at_the_window's_ends": [1.06, 1.09]}, "HSE06": {"crystal's_gap": 1.36, "in_the_perfect_crystal": {"+1/0": 0.6}, "window": [0.17, 1.1], "at_the_core": "none found", "binding_eV_with_the_Fermi_level_at_the_window's_ends": [0.73, 1.16]}}, "by_place": {"about": "r²SCAN's binding at each unlike place that it relaxed, with the charge 0 there and in the perfect crystal.", "columns": ["x from the core's middle (Å)", "y", "the clean site's volume (% over the crystal's)", "nearest atoms", "binding (eV)"], "rows": [[-0.9, 0.1, 5.4, "3 As at 2.24–2.45 Å", 1.09], [1.0, 1.6, 4.6, "3 Ga + 3 As at 2.27–2.47 Å", 0.88], [-1.8, 0.6, 2.2, "4 As + 2 Ga at 2.40–2.74 Å", 0.74], [-2.3, -0.9, 2.6, "4 Ga + 3 As at 2.38–2.64 Å", 0.63]]}, "structures_in_r²SCAN": {"about": "Of the main states. Atoms are given in Å from the guest, with z along the line, and at the core y normal to {111}. The crystal's nearest neighbours are 2.45 Å apart. An interstitial's clean site is the six nearest atoms of the clean cell. A Löwdin charge depends on its basis, and suits only a comparison of the two places.", "clean_core": {"period_ang": 8.02, "in_8.02_ang_of_line": {"rings_of_3_4_5_or_7_atoms": {"5": 4, "7": 8}, "atoms_without_their_four_usual_neighbours": {"As bonded to 1 As and 3 Ga": 2, "Ga bonded to 3 As and 1 Ga": 2}}, "shortest_and_longest_bonds_ang": {"Ga–As": [2.39, 2.62], "As–As": [2.59, 2.59], "Ga–Ga": [2.61, 2.61]}, "least_and_greatest_bond_angle_deg": [91, 127]}, "at_the_core": {"ang_from_the_core's_middle": 0.9, "clean_site's_Voronoi_volume_percent_over_the_crystal's": 5.4, "electron's_potential_energy_at_the_clean_site_over_the_far_atoms'_eV": -0.0, "nearest_atoms": "3 As at 2.24–2.45 Å", "host_atoms_that_moved_over_0.3_bonds": 0, "Lowdin_charge_e": 0.56, "moment_added_to_the_cell_muB": 0.0, "atoms": ["Ni 0.00 0.00 0.00", "As 1.51 -0.58 -1.55", "As 1.41 -0.53 1.72", "As -2.04 -0.29 -1.31", "Ga 0.06 0.75 -2.89", "Ga -0.22 0.52 3.14", "As -0.07 2.80 1.92", "Ga -3.47 0.50 0.53", "Ga -2.14 -2.74 -0.88", "As -2.42 -0.38 2.63", "Ga 1.37 -2.95 1.77", "As -0.03 3.06 -2.19", "Ga -1.23 3.68 -0.05", "Ga 1.36 -2.94 -2.19", "As -0.96 -3.65 1.23", "Ga 3.71 0.40 -1.35", "Ga 3.57 0.38 2.52"]}, "in_the_perfect_crystal": {"nearest_atoms": "3 As + 3 Ga at 2.39–2.43 Å", "host_atoms_that_moved_over_0.3_bonds": 0, "Lowdin_charge_e": 0.48, "moment_added_to_the_cell_muB": 0.0, "relaxation_volume_from_the_cell's_pressure_ang3": 7.4, "atoms": ["Ni 0.00 0.00 0.00", "As -0.11 1.21 2.05", "As -0.11 1.21 -2.05", "As 1.07 -2.14 0.00", "Ga -1.34 2.02 0.00", "Ga -0.16 -1.31 -2.04", "Ga -0.16 -1.31 2.04", "As 3.33 1.18 0.00", "Ga 2.20 2.01 -2.02", "Ga 2.20 2.01 2.02", "Ga 3.37 -1.28 0.00", "Ga -3.60 -1.27 0.00", "As -3.64 1.18 0.00", "As -2.47 -2.11 -2.02", "As -2.47 -2.11 2.02"]}}, "run_times": ["r²SCAN relaxation of the host alone in the dipole's cell, with a search for lower electronic states, in our DFT code (576 atoms): 50 s on one H100.", "a search of a defect's sites and shapes, with the learned potential PET-OMat, 2 runs (576 atoms): 184 to 404 s each on 16 vCPUs (AMD EPYC, Intel Xeon).", "r²SCAN relaxation of the defect in the dipole's cell, with a search for lower electronic states, in our DFT code, 22 runs (577 atoms): 90 to 257 s each on one H100.", "relaxations with a learned potential, and not DFT, 13 runs (577 atoms): 6 to 18 s each on one shared H100.", "r²SCAN relaxation of the host after the guest has left, in the dipole's cell, with a search for lower electronic states, in our DFT code (576 atoms): 57 s on one H100.", "HSE06 single point of the defect in the dipole's cell, with a search for lower electronic states, in our DFT code, 4 runs (577 atoms): 282 to 412 s each on one H100.", "HSE06 single point of the host alone in the dipole's cell, with a search for lower electronic states, in our DFT code (576 atoms): 85 s on one H200.", "r²SCAN relaxation of carriers that the clean core traps, in the dipole's cell, with a search for lower electronic states, in our DFT code, 3 runs (576 atoms): 52 to 392 s each on one H200.", "HSE06 single point of carriers that the clean core traps, in the dipole's cell, with a search for lower electronic states, in our DFT code, 2 runs (576 atoms): 87 to 94 s each on one H200.", "r²SCAN relaxation of carriers that the clean core traps, in the dipole's cell, with a search for lower electronic states, in our DFT code (576 atoms): 57 s on one H100.", "dielectric-dependent r²SCAN hybrid single point of the defect in the dipole's cell, with a search for lower electronic states, in our DFT code (577 atoms): 319 s on one H100.", "dielectric-dependent r²SCAN hybrid single point of the host alone in the dipole's cell, with a search for lower electronic states, in our DFT code (576 atoms): 117 s on one H200.", "r²SCAN relaxation of the host alone in the perfect supercell, with a search for lower electronic states, in our DFT code (576 atoms): 41 s on one H100.", "r²SCAN relaxation of the defect in the perfect supercell, with a search for lower electronic states, in our DFT code, 6 runs (577 atoms): 60 to 193 s each on one H200.", "r²SCAN relaxation of the defect in the perfect supercell, with a search for lower electronic states, in our DFT code (577 atoms): 120 s on one H100.", "HSE06 single point of the defect in the perfect supercell, with a search for lower electronic states, in our DFT code, 2 runs (577 atoms): 115 to 360 s each on one H200.", "HSE06 single point of the host alone in the perfect supercell, with a search for lower electronic states, in our DFT code (576 atoms): 87 s on one H200.", "dielectric-dependent r²SCAN hybrid single point of the defect in the perfect supercell, with a search for lower electronic states, in our DFT code (577 atoms): 143 s on one H200.", "dielectric-dependent r²SCAN hybrid single point of the host alone in the perfect supercell, with a search for lower electronic states, in our DFT code (576 atoms): 114 s on one H200."]}